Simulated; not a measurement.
{"formula": "Pt5GaBi", "space_group": "P4/mmm", "property": "optical response and colour of a metal", "method": {"name": "r²SCAN", "program": "dft", "known_error": "In our tests on 21 metals, its reflectance near 633 nm missed the measured one by 4 percentage points in the median, but by 19 to 28 in copper, TiN and AuAl₂, and in an earlier test by 38 in VN."}, "notes": ["The spectrum is that of independent particles, without local fields or spin–orbit coupling. The free electrons' damping isn't calculated, but taken as 0.1 eV. The transitions between bands are smeared by 0.1 eV, and their lifetimes, which would smooth peaks and dips, are left out.", "A reflectance is a flat surface's at normal incidence, and the colour is that of its mirror reflection in daylight. They and ε are means over polarisations. The film is free-standing and has that mean ε, and the sunlight is AM1.5G. The sphere is far smaller than the wavelength, and a value for a range is a mean over photon energy.", "The lowest plasmon is taken as the first energy at which ε₁ rises through zero with an ε₂ under 2, or under 5 if that zero is sharp. The strongest peak of energy loss can lie far higher. Over 8 eV ε₁ often grazes zero, so the plasmon can be many eV wide, and another zero could have counted. Its energy hasn't been tested against measurement."], "structure": {"cell": {"a": 3.969, "c": 7.758}, "sites": [["Pt", "1a", 0, 0, 0], ["Pt", "4i", 0, 0.5, 0.2437], ["Ga", "1c", 0.5, 0.5, 0], ["Bi", "1b", 0, 0, 0.5]], "relaxed_in": "r²SCAN", "starting_structure": "a guess, made by putting other elements into another crystal's structure, and relaxing or resizing it with learned potentials"}, "values": {"unscreened_plasma_energy_of_free_electrons_eV": 2.87, "least_unscreened_plasma_energy_over_polarisations_eV": 2.77, "polarisation_of_plasmon_and_onset": "none, as they are those of the mean ε", "lowest_plasmon_eV": 22.44, "interband_onset_eV": null, "reflectance_percent": {"450 nm": 62, "550 nm": 66, "633 nm": 64, "650 nm": 64}, "permittivity_at_633_nm": {"ε1": -5.5, "ε2": 33}, "interband_ε2": {"0.5 eV": 61, "0.75 eV": 63, "1 eV": 54, "1.25 eV": 66, "1.5 eV": 48, "2 eV": 32, "3 eV": 14, "5 eV": 6.5}, "plasmonic_quality_−ε1/ε2_at_633_nm": 0.17, "colour_CIELAB": {"L*": 85, "a*": -3, "b*": 3, "C*": 4}, "sunlight_absorbed_by_an_opaque_piece_percent": 35, "daylight_through_a_10_nm_film_percent": 14, "width_of_hyperbolic_range_eV": 0.0, "absorption_of_a_small_sphere_in_water_um2_per_um3": {"400 to 700 nm": 12, "700 to 1350 nm": 2.8}, "mean_interband_ε2_from_800_to_2500_nm": 61}, "ground_state": {"method": "r²SCAN", "program": "dft", "energy_above_hull_meV_per_atom": 84, "magnetic_order": "none"}, "notes_on_the_results": {"notes": ["The free electrons' plasma energy is 2.87 eV (2.9 across c and 2.8 along c). The mean ε₁ first rises through zero at 0.28 eV, but with an ε₂ of 68 that is too damped to count as a plasmon. The lowest zero that is sharp, or has little loss, is the plasmon at 22.44 eV.", "Up to 8 eV, the mean ε₂ of the transitions between bands has local peaks of 77 at 0.6 eV and 72 at 1.2 eV. It is already over 1 at 0.3 eV, the lowest energy that is looked at, so no onset is given. A clear window, in which it stays under 1 just above the plasmon, is looked for only where the plasmon lies under 5 eV.", "At 633 nm, depending on the polarisation, it reflects 62% across c and 70% along c, a contrast of 9 points by the unrounded values.", "The absorption of a small sphere of it in water has no strong, clear peak between 0.5 and 5 eV, but rises to 73 μm² per μm³ by 5 eV. The sphere's plasmon needs ε₁ near −3.5 and a small ε₂.", "From 5.60 eV to 6.36 eV, ε₁ is negative for one polarisation and positive for another, and that is the widest of several such stretches. But to count as hyperbolic it has to be larger in size than ε₂ in both, and no such range is 0.05 eV wide. Within that stretch it comes nearest at 5.80 eV, where ε is −0.76 + 6.3i across c and 0.62 + 6.1i along c."]}, "run_times": {"this_property": ["r²SCAN single point with independent-particle optics (7 atoms, 486 k-points, 123 bands, k·p interpolation between the k-points): 2.9 min on 4 vCPUs (Intel Xeon)."]}}